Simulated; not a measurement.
{"formula": "Sc2FePt", "space_group": "P4/mmm", "property": "optical response and colour of a metal", "method": {"name": "r²SCAN", "program": "dft", "known_error": "In our tests on 21 metals, its reflectance near 633 nm missed the measured one by 4 percentage points in the median, but by 19 to 28 in copper, TiN and AuAl₂, and in an earlier test by 38 in VN."}, "notes": ["The spectrum is that of independent particles, without local fields or spin–orbit coupling. The free electrons' damping isn't calculated, but taken as 0.1 eV. The transitions between bands are smeared by 0.1 eV, and their lifetimes, which would smooth peaks and dips, are left out.", "A reflectance is a flat surface's at normal incidence, and the colour is that of its mirror reflection in daylight. They and ε are means over polarisations. The film is free-standing and has that mean ε, and the sunlight is AM1.5G. The sphere is far smaller than the wavelength, and a value for a range is a mean over photon energy.", "These are the figures of the magnetic order that is given, and can change much with that order. The plasma energy and colour can be far off if the moments are false.", "The lowest plasmon is taken as the first energy at which ε₁ rises through zero with an ε₂ under 2, or under 5 if that zero is sharp. The strongest peak of energy loss can lie far higher. Over 8 eV ε₁ often grazes zero, so the plasmon can be many eV wide, and another zero could have counted. Its energy hasn't been tested against measurement.", "The remaining notes are on the crystal's structure and ground state.", "r²SCAN puts the magnetic metals Cr, Fe and Co too low in energy beside many of their compounds, so one that has been made can seem unstable, most of all where that element is among its competing phases.", "r²SCAN can give a metal moments that are too large, or that the real one lacks, and can choose the wrong order."], "structure": {"cell": {"a": 3.231, "c": 6.569}, "sites": [["Sc", "2g", 0, 0, 0.247], ["Fe", "1c", 0.5, 0.5, 0], ["Pt", "1d", 0.5, 0.5, 0.5]], "relaxed_in": "r²SCAN", "starting_structure": "a calculated one from the Alexandria database"}, "values": {"unscreened_plasma_energy_of_free_electrons_eV": 5.59, "least_unscreened_plasma_energy_over_polarisations_eV": 4.93, "polarisation_of_plasmon_and_onset": "across c", "lowest_plasmon_eV": 12.73, "interband_onset_eV": null, "reflectance_percent": {"450 nm": 45, "550 nm": 49, "633 nm": 55, "650 nm": 55}, "permittivity_at_633_nm": {"ε1": -3.4, "ε2": 14}, "interband_ε2": {"0.5 eV": 20, "0.75 eV": 16, "1 eV": 24, "1.25 eV": 24, "1.5 eV": 18, "2 eV": 13, "3 eV": 9.2, "5 eV": 10}, "plasmonic_quality_−ε1/ε2_at_633_nm": 0.25, "colour_CIELAB": {"L*": 76, "a*": 3, "b*": 6, "C*": 7}, "sunlight_absorbed_by_an_opaque_piece_percent": 40, "daylight_through_a_10_nm_film_percent": 35, "width_of_hyperbolic_range_eV": 0.0, "absorption_of_a_small_sphere_in_water_um2_per_um3": {"400 to 700 nm": 23, "700 to 1350 nm": 5.8}, "mean_interband_ε2_from_800_to_2500_nm": 21}, "ground_state": {"method": "r²SCAN", "program": "dft", "energy_above_hull_meV_per_atom": 141, "magnetic_order": "ferromagnetic"}, "notes_on_the_results": {"notes": ["The free electrons' plasma energy is 5.59 eV (5.9 across c and 4.9 along c). The plasmon is given for light polarised across c, where the crystal conducts best. That polarisation's ε₁ first rises through zero at 2.87 eV, but with an ε₂ of 7.3 that is too damped to count as a plasmon. The lowest zero that is sharp, or has little loss, is the plasmon at 12.73 eV.", "Up to 8 eV, the mean ε₂ of the transitions between bands has local peaks of 26 at 1.1 eV and 11 at 5.2 eV. For light polarised across c, the ε₂ of the transitions between bands is already over 1 at 0.3 eV, the lowest energy that is looked at, so no onset is given. A clear window, in which it stays under 1 just above the plasmon, is looked for only where the plasmon lies under 5 eV.", "At 633 nm, by axis, ε is −6.4 + 12i across c and 2.7 + 17i along c. Depending on the polarisation, it reflects 59% across c and 48% along c, a contrast of 11 points.", "The absorption of a small sphere of it in water has no strong, clear peak between 0.5 and 5 eV. The sphere's plasmon needs ε₁ near −3.5 and a small ε₂.", "From 2.88 eV to 3.88 eV, ε₁ is negative for one polarisation and positive for another, and that is the widest of several such stretches. But to count as hyperbolic it has to be larger in size than ε₂ in both, and no such range is 0.05 eV wide. Within that stretch it comes nearest at 3.10 eV, where ε is 2.2 + 7.0i across c and −3.5 + 12i along c."]}, "run_times": {"this_property": ["r²SCAN single point with independent-particle optics (4 atoms, 3,150 k-points, 1,575-point k-mesh for the optics, 73 bands, k·p interpolation between the k-points, spin-polarised): 2.4 min on 4 vCPUs (Intel Xeon)."]}}